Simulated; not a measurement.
{"formula": "La2Hf2O7", "space_group": "Fd-3m", "property": "point defect", "of": {"defect": "Nd on La's site"}, "method": {"name": "HSE06 supercell at one k-point, with the atoms held where r²SCAN left them after a search in PBEsol, and corrected for its size, with the 4f electrons of Nd held in the core, as many as Nd³⁺ has", "program": "VASP 6.6.1, with our DFT code for the band gap and the permittivities, and pydefect 0.10.1 for the correction", "known_error": "This sort of defect wasn't checked systematically, but donors' levels deeper than 0.1 eV were 0.3 eV from measured ones on average, and anion vacancies' 0.5 eV; any level at which the 4f shell of Nd gains or loses an electron is missing, and so is any charge that needs one."}, "notes": ["An electron that might trap itself beside it wasn't sought. Only the nearest neighbours are listed, so longer bonds may be left out.", "The remaining notes are on the crystal's structure and ground state.", "The gap in r²SCAN is typically 20 to 30% too narrow, by our tests."], "caution": "Some of these results are doubtful; see the notes after them.", "values": {"host_band_gap_eV": 5.98, "stable_charges": null, "transition_levels": [{"charges": "+1/0", "above_valence_band_eV": null, "below_conduction_band_eV": null}, {"charges": "0/-2", "above_valence_band_eV": null, "below_conduction_band_eV": null}]}, "structure": {"origin_choice": 2, "cell": {"a": 10.773}, "sites": [["La", "16c", 0, 0, 0], ["Hf", "16d", 0.5, 0.5, 0.5], ["O", "8a", 0.125, 0.125, 0.125], ["O", "48f", 0.42, 0.125, 0.125]], "relaxed_in": "r²SCAN", "starting_structure": "a calculated one from the Materials Project"}, "ground_state": {"method": "r²SCAN", "program": "our DFT code", "energy_above_hull_meV_per_atom": 0, "magnetic_order": "none"}, "notes_on_the_results": {"notes": ["Charges from +2 to −2 were calculated, in a supercell of 88 atoms whose images lie 10.8 Å apart. There, at one mean-value k-point, away from Γ, VASP relaxed 16 defect structures with PBEsol, and then, with r²SCAN, the best at each charge that the defect held. A relaxation stops, often at its first step in the second functional, once it is predicted to gain under 4 meV more in the first or 8 meV in the second, and that gain is counted. One that runs out of steps may have up to 50 meV left. The size correction (after Kumagai and Oba) uses a static permittivity of 27.", "VASP then ran HSE06 on four of the defect's structures and on the perfect cell, with the atoms held. Those are the states that were stable in r²SCAN or might become so, and the hybrid hasn't tested any other charge. The valence-band top is the perfect cell's highest level, moved by r²SCAN's step from its k-point to the true top, and the gap of 6.0 eV is HSE06's by our DFT code. These values leave out spin–orbit coupling, which narrows the ground state's gap by 0.06 eV.", "The study in r²SCAN has these doubts. At a charge of −2, but for the move of the conduction-band bottom to HSE06's, electrons are bound hardly more deeply than in the perfect crystal, if at all, and may lie on the host. So that charge isn't counted. A hole traps itself beside it by 0.68 eV, and in the perfect crystal by 0.57 eV, so the defect hardly binds it, and the energy and levels at a charge of +1 aren't counted. Whether a charge more negative than 0 is stable isn't known, since that turns on an energy that this method can't give. The hybrid ran only on its structures, so a level beside a charge of +1 and −2 isn't settled here either.", "As the Fermi level rises through the gap, the defect's charge seems to go from +1 to 0, then −2. (+1/0) isn't settled, and came out 0.42 eV above the valence-band top and 5.56 eV below the conduction-band bottom. (0/−2) isn't settled, and came out 5.11 eV above the valence-band top and 0.87 eV below the conduction-band bottom. It takes more than one electron at once (negative U), and there the charge −1 lies 0.30 eV higher.", "Counting from the valence-band top, the study from r²SCAN's energies, in the same gap, has (+1/0) at 0.68 eV; (0/−2) at 5.08 eV. That study's energy at a charge of +1 isn't plain r²SCAN's, whose self-interaction tends to spread a carrier. The trapped hole's energy is taken from its orbital, as calculated in the same structure without that carrier. Not all of that study's levels are settled.", "At a charge of 0, it has 8 O at 2.31 to 2.65 Å, where La had 8 O at 2.33 to 2.64 Å. At a charge of +1, with one unpaired electron and 68% of the atoms' spin on one O, it has 7 O at 2.31 to 2.71 Å, where La had 8 O at 2.33 to 2.64 Å (of which 1 O is now 3.01 Å away). At a charge of −2, it has 8 O at 2.30 to 2.71 Å, where La had 8 O at 2.33 to 2.64 Å.", "With self-interaction taken out, the study in r²SCAN traps a hole 0.68 eV from the valence-band top, at a charge of +1. Methods can differ by half an eV or more on such a carrier, even on one structure.", "The 4f electrons of Nd are held in the core, so any band edge, level or trapping that they would bring is left out. Much of the conduction-band bottom lies on La, whose 4f levels r²SCAN misplaces, so the defect's levels are less sure than usual.", "HSE06 often makes so wide a gap too narrow, by a few tenths of an eV or, in the widest, by over 2 eV, so levels may lie further from one edge or both than is given, and one just inside the true gap may be missed.", "The remaining notes are on the crystal's structure and ground state.", "Learned potentials relaxed some other structures of this formula and put them higher, and DFT didn't calculate them, so one may still be lower."]}, "run_times": {"this_property": ["Our DFT code, HSE06 single point with band energies (22 atoms, 16 k-points, bands at 1 k-point): 55 s on 16 vCPUs (AMD EPYC).", "Our DFT code, r²SCAN single point with band energies (22 atoms, 4×4×4 k-mesh, bands at 4 k-points): 9 s on 4 vCPUs (AMD EPYC).", "Our DFT code, r²SCAN DFPT Γ-point phonons, permittivity and Born charges with their ground state (22 atoms, 3×3×3 k-mesh, further k-points of its own for the field's response): 45 s on 16 vCPUs (AMD EPYC).", "pydefect, finite-size charge corrections, 25 runs: 2 to 8 s each on 4 vCPUs, summing to 81 s.", "Its runs, timed or not, include those on the perfect crystal, and the semilocal search for the defect's structures."]}}